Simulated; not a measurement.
{"formula": "LiZn(CO3)(OH)", "space_group": "Pmn2_1", "property": "point defect", "of": {"defect": "F on O's site", "site": ["O", "2a", 0, 0.5258, 0.9436]}, "method": {"name": "r²SCAN supercell at one k-point, searched from several starting structures in PBEsol, corrected for its size, and set against HSE06's band edges", "program": "VASP 6.6.1, with our DFT code for the band edges and the permittivity, and pydefect 0.10.1 for the correction"}, "notes": ["The remaining notes are on the crystal's structure and ground state.", "The gap in r²SCAN is typically 20 to 30% too narrow, by our tests."], "caution": "Some of these results are doubtful; see the notes after them.", "values": {"host_band_gap_eV": 5.92, "stable_charges": [1, -1], "transition_levels": [{"charges": "+1/-1", "above_valence_band_eV": 3.82, "below_conduction_band_eV": 2.11}], "formation_energy_with_fermi_level_at_valence_band_top_eV": {"+1": -1.4, "-1": 6.23}, "formation_energy_with_fermi_level_in_mid_gap_eV": 1.56, "growth_for_these_energies": {"favours_the_defect": "most", "chemical_potentials_from_elements_at_0_K_eV": {"F": -3.37, "O": -1.72}, "in_equilibrium_with": ["H₂ gas at 1000 K and 1 bar", "solid ZnCO₃ from the Materials Project", "solid LiF from the Materials Project"]}}, "structure": {"cell": {"a": 3.305, "b": 5.292, "c": 9.531}, "sites": [["Li", "2a", 0, 0.1668, 0], ["Zn", "2a", 0, 0.4295, 0.338], ["H", "2a", 0, 0.6283, 0.029], ["C", "2a", 0, 0.9413, 0.2715], ["O", "2a", 0, 0.1485, 0.1996], ["O", "2a", 0, 0.5258, 0.9436], ["O", "2a", 0, 0.728, 0.2079], ["O", "2a", 0, 0.9549, 0.4061]], "relaxed_in": "r²SCAN", "starting_structure": "a calculated one from the Open Quantum Materials Database"}, "ground_state": {"method": "r²SCAN", "program": "our DFT code", "energy_above_hull_meV_per_atom": 0, "magnetic_order": "none"}, "notes_on_the_results": {"notes": ["Charges from +1 to −1 were calculated, in a supercell of 96 atoms whose images lie 10.6 Å apart. There, at one mean-value k-point, away from Γ, VASP relaxed 13 defect structures with PBEsol, and then, with r²SCAN, the best at each charge that the defect held. A relaxation stops, often at its first step in the second functional, once it is predicted to gain under 4 meV more in the first or 8 meV in the second, and that gain is counted. One that runs out of steps may have up to 50 meV left. The size correction (after Kumagai and Oba) uses a static permittivity of 4.6 to 7.7 by axis. Of three sites it is on the one that is lowest at a charge of +1, by 0.86 and 1.10 eV in PBEsol. Its other charges were started only there, and on another site its levels may differ. Of the four sites that O has, only three were calculated.", "Aligned by the mean electrostatic potential, HSE06's valence-band top lies 0.94 eV below r²SCAN's, and its conduction-band bottom 0.46 eV above r²SCAN's, whose gap is 4.52 eV with the supercell's settings. Unless it is said below, a deep level stays put while those edges move, so its depth changes by that edge's shift.", "The level (+1/−1) takes more than one electron at once (negative U), and there the charge 0 lies 1.10 eV higher.", "At a charge of +1, it has 1 H at 1.61 Å, 1 Li at 2.04 Å and 2 Zn at 2.07 Å, where O had 1 H at 0.98 Å, 2 Zn at 1.95 Å and 1 Li at 1.97 Å, and one H atom has moved 0.7 Å away from the defect's site. At a charge of −1, it has 2 Li at 1.93 to 1.98 Å and 2 Zn at 2.18 to 2.35 Å, where O had 1 H at 0.98 Å and 2 Zn at 1.95 Å (of which 1 H is now 2.67 Å away), and lies 3.0 Å off the site, and one H atom has moved 1.2 Å off its site.", "With the Fermi level at the valence-band top, the formation energy is 3.52 eV at a charge of 0. By these runs that charge is never stable.", "F₂, H₂ and O₂ are taken as no richer than at 1000 K and 1 bar, and all else is at 0 K. With the Fermi level less than 1.40 eV above the valence-band top its energy is below zero, so it would form until it had pushed the Fermi level back. The supercell's shape and volume were held, and the strain around this F reaches its images, so the formation energies may be too high or too low.", "At a charge of −1 it has moved so far that it is really an interstitial beside a vacancy. Only the nearest neighbours are listed, so longer bonds may be left out. HSE06 often makes so wide a gap too narrow, by a few tenths of an eV or, in the widest, by over 2 eV, so levels may lie further from one edge or both than is given, and one just inside the true gap may be missed. The edges' error also passes into the formation energies of charged states, and of those with a shallow or localised carrier."], "on_the_method": {"known_error": "Twenty donors' levels were 0.15 eV from measured ones on average, but the seven deeper than 0.1 eV were 0.4 off and the worst 1.4; formation energies were 0.5 eV off for Schottky and Frenkel pairs, nearly all in halides, and a like calculation of neutral oxygen vacancies was 0.8 eV off."}}, "run_times": {"this_property": ["Our DFT code, r²SCAN single point (16 atoms, 60 k-points): 9 s on 4 vCPUs (Intel Xeon).", "Our DFT code, HSE06 single point with band energies (16 atoms, 30 k-points, bands at 3 k-points): 36 s on 16 vCPUs (AMD EPYC).", "Our DFT code, r²SCAN single point with band energies (16 atoms, 150 k-points, bands at 4 k-points): 14 s on 4 vCPUs (Intel Xeon).", "Our DFT code, r²SCAN DFPT Γ-point phonons, permittivity and Born charges with their ground state (16 atoms, 60 k-points, further k-points of its own for the field's response): 35 s on 16 vCPUs (AMD EPYC).", "pydefect, finite-size charge corrections, 12 runs: 2 to 3 s each on 4 vCPUs, summing to 27 s.", "Its runs, timed or not, include those on the perfect crystal, and any on an element, but not those behind its hull of competing phases."]}}